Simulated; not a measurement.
{"formula": "Sr2Ag2Sn", "space_group": "C2/c", "property": "Bader charges", "method": {"name": "r²SCAN, with Bader's analysis of the density", "program": "our DFT code", "known_error": "In our tests on over 100 crystals, our DFT code's and VASP's mean charges of an element differed by 0.01 e in the median, and by about 0.3 e at most, in perchlorates, where our DFT code's match a calculation with all the electrons."}, "notes": ["A Bader charge is not an oxidation state: in a salt it's usually smaller, and in an alloy it also counts how the atoms share the space.", "Our own script averages the atoms' charges, and gives any maximum of the density on a bond between two like atoms of a non-metal or metalloid to those atoms.", "Electrons between the atoms, as in an electride, count as an atom's unless the density has a maximum there.", "The values leave out spin–orbit coupling."], "structure": {"cell": {"a": 10.635, "b": 6.08, "c": 8.901, "beta": 104.94}, "sites": [["Sr", "8f", 0.1506, 0.1449, 0.1507], ["Ag", "8f", 0.1357, 0.3661, 0.4955], ["Sn", "4e", 0, 0.6692, 0.25]], "relaxed_in": "r²SCAN", "starting_structure": "a calculated one from the Open Quantum Materials Database"}, "values": {"mean_charges_e": {"Sr": 1.34, "Ag": -0.78, "Sn": -1.12}, "mean_basin_volumes_Å3": {"Sr": 21.0, "Ag": 28.8, "Sn": 39.5}}, "ground_state": {"method": "r²SCAN", "program": "our DFT code", "energy_above_hull_meV_per_atom": 10, "magnetic_order": "none"}, "run_times": {"this_property": ["Our DFT code, r²SCAN single point with Bader charges (10 atoms, 320 k-points): 19 s on 16 vCPUs (AMD EPYC)."]}}